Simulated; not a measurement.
{"property": "capture of carriers at a defect's level", "host": "monoclinic HfO₂", "formula": "HfO2", "space_group": "P2_1/c", "defect": "an interstitial Ru", "symbol": "Ru_i", "level": "(+1/0)", "series": ["Capture at the levels of Ru_i in monoclinic HfO₂", "Capture at the (+1/0) level of Ru_i in monoclinic HfO₂, alone and with a neighbouring defect", "Capture at the (+1/0) level of interstitials in monoclinic HfO₂", "Capture at the (+1/0) level of interstitial Ru, in several hosts"], "method": "Every value is calculated by DFT, and not measured, in our plane-wave PAW DFT code. Each is under its method's name: the screened hybrid HSE06; DD-r²SCAN, which is r²SCAN with a share of 1/ε∞ = 0.22 of unscreened exact exchange; the middle-range hybrid HISS; or plain r²SCAN, whose gap is too narrow. The cell has 144 sites, on r²SCAN's lattice, with one mean-value k-point and smooth cutoffs centred on 510 eV (HSE06 and HISS) and 540 eV (DD-r²SCAN and r²SCAN). Each charge's start came from a search of many sites, shapes and spins in r²SCAN and HSE06. HSE06 relaxed those starts. To find two states that a downhill path joins, one charge's structure is then given the other charge and relaxed. Each method relaxed both states at those spins, and followed each along the line through the minima, with closed shells kept unpolarised. Lower electronic states were searched for at both minima's structures, and not at the other points. The points take a looser SCF tolerance than the default, which moved a test's energy by under 0.2 meV. Where the carrier leaves its orbital on the defect, the difference of the two curves is extended as a straight line. Levels have Kumagai and Oba's correction (Phys. Rev. B 89, 195205), and count from that method's own band edges. The ions beyond the cell are added, as a second vibration that a point charge displaces, to the relaxation energies, Huang–Rhys factors, light, barriers and cross-sections. Cross-sections follow Alkauskas, Yan and Van de Walle (Phys. Rev. B 90, 075202), on each method's anharmonic curves. All take HSE06's electron–phonon coupling with the bands within 26 meV of the edge, uncorrected for the cell's charge, and a point charge's Sommerfeld factor at HSE06's harmonic mean mass. That analysis is by our own code. There is no spin–orbit coupling, dispersion term, vibrational entropy or narrowing of the gap by vibrations.", "lab_check": {"result": "This kind missed most of the marks that were set before it was compared with measurements. Only its levels passed. The figures are HSE06's, mostly for Si, Ge and GaN, and no gate oxide or silicon nitride was checked.", "levels": "Passed in HSE06 and DD-r²SCAN, and missed in the other two. 55 of 57 were found, and missed by 0.13 eV on average (10% of the gap), and by up to 0.67. DD-r²SCAN's missed by 0.13, HISS's by 0.18 and r²SCAN's by 0.28. Differences within a host missed by 0.14 eV, which is 90% of their mean size, though those over 0.2 eV had the right sign in 93% of pairs. The only three in oxides (Ga₂O₃ and ZnO) were all about 0.4 eV too shallow (34 to 71% of their depth). HSE06's gaps of GaN and AlN are 8% too narrow, and the other hybrids' 5 to 16% too wide. Oxides' gaps may be further off.", "relaxation_energies": "Missed. 20 were too large by 0.17 eV on average (53% of the measured mean), as an offset and not a factor, and the other hybrids' were larger still. In GaN about 0.07 eV of that comes from how the measured ones are defined. Changes within a host were good to 28%, and those over 0.1 eV had the right sign in 96% of pairs. Ten phonon energies were 37% too low, largely as they leave out the ions beyond the cell.", "light": "Missed. All 16 energies were too low, by 0.45 eV on average (17%; DD-r²SCAN's missed by 12% and HISS's by 11%) and by up to 1.3 in ZnO, though changes over 0.2 eV within a host all had the right sign. Ten widths in GaN were within 11% on average, but their order was unreliable.", "cross_sections": "Missed badly. 30 of 44 got a value. The 16 that release under three times their relaxation energy were off by a median factor of 10, and by up to 10⁵. The other 14 were off by a median factor of about 6,000, and by up to 10¹⁰ or more, nearly all too low, as were all 7 at attractive centres.", "barriers": "Missed. The cross-sections' own had a value for only 11, which missed by 0.02 eV on average, or as much as their size. Of the 16 classical barriers on the curves, 8 were under 0.1 eV, and the rest were 0.12 to 2.3 eV. So a high barrier or a small cross-section here doesn't show that the real capture is slow."}, "known_error": "A random sample, of 69 levels of 25 defects, was repeated in HSE06 in a cell about twice as large, at one k-point. In gaps over 2 eV the levels moved by 0.3% of the gap on average, the relaxation energies by 1.5% of their mean and the barriers by 5% of theirs. In narrower gaps those were 1.3%, 7% and 27%, the last mostly in a few cases. Cross-sections typically moved under twofold, but at worst by over 10⁵ (in Ge). By the later, fuller set of those repeats, about one in nine distances between the minima, and one in seven Huang–Rhys factors, moved by 10% or more. Searching 26 crossings in all coordinates changed their barriers by about 20% of their mean, and lowered 5 by over 0.1 eV. In a small cell, VASP's HSE06 repeated 172 sums of the two relaxation energies to 0.3% of their mean in the wider gaps, and to 0.5% in the narrower. In one more it ended in another electronic state, and was 55% higher. A barrier that rests on an extended curve is rough. Searching 47 defects again, with three times the random moves, found a state that was over 0.1 eV lower at 5 of their 154 stable charges (3%), all in oxides.", "definitions": "Q is the mass-weighted distance along the straight line from the higher charge's minimum (x = 0) to the lower's (x = 1). A charge's relaxation energy is its energy at the other's structure above its own minimum. Its phonon energy is from the cell's curvature along Q about that minimum, and its Huang–Rhys factor counts the phonons in its relaxation. A barrier on the curves is the least classical energy at which the two states meet, with the carrier at its band's edge. Tunnelling or a crossing off the line can make a real activation energy far lower, and a repulsive centre's field adds to it. Marcus's is (released − λ)²/4λ, for the mean relaxation energy λ, where the two are within twofold. A capture is inverted if it releases more than the final charge's relaxation energy. Light's energies are vertical ones, between the level and that band's edge. They're given where they lie in the gap and both charges keep the carrier on the defect, and don't show that it glows. A width is at half height, for a Gaussian. It takes one vibration along the line for all those in the cell, and so is narrower than they would give wherever soft and stiff ones both take part. A cross-section is for direct capture by many phonons alone, into one final structure, and is the coefficient over √(3kT/m), with the density-of-states mass. It leaves out capture through excited or hydrogen-like states, other vibrations, Auger capture and light, so a real one can be far larger. The carrier is taken to be in its band, though many oxides trap holes by themselves. A host's atom between the sites, with an empty site beside it, has sometimes just swung aside by about 1 Å, with its bonds whole. A small v is a vacancy.", "notes_with_values_in_HSE06_unless_they_name_another_method": ["In this host HSE06 traps a hole with no defect, about 0.11 eV from its band's edge. So a defect binds one only by as much as its level is deeper than that."], "band_gap_eV": {"HSE06": 5.72, "DD-r²SCAN": 6.58, "HISS": 6.58, "r²SCAN": 4.59}, "level_above_valence_band_eV": {"HSE06": 3.89, "DD-r²SCAN": 4.48, "HISS": 4.71, "r²SCAN": 3.07}, "distance_between_the_minima_u½Å": {"HSE06": 2.75, "DD-r²SCAN": 2.7, "HISS": 2.47, "r²SCAN": 3.1}, "longest_move_of_an_atom_Å": {"HSE06": 0.14, "DD-r²SCAN": 0.14, "HISS": 0.14, "r²SCAN": 0.16}, "part_of_each_relaxation_energy_from_ions_beyond_the_cell_eV": 0.28, "states": [{"charge": 1, "net_spin_μB": 1, "structure_in_HSE06": "One Ru lies between the sites, with 6 O at 2.06 to 2.67 Å and 2 Hf at 2.52 Å.", "relaxation_energy_eV": {"HSE06": 0.91, "DD-r²SCAN": 0.94, "HISS": 0.95, "r²SCAN": 0.9}, "phonon_energy_meV": {"HSE06": 27, "DD-r²SCAN": 28, "HISS": 30, "r²SCAN": 23}, "Huang_Rhys_factor": {"HSE06": 27.0, "DD-r²SCAN": 27.0, "HISS": 25.0, "r²SCAN": 30.0}}, {"charge": 0, "net_spin_μB": 0, "structure_in_HSE06": "One Ru lies between the sites, with 4 O at 2.08 to 2.10 Å and 3 Hf at 2.46 to 2.85 Å.", "relaxation_energy_eV": {"HSE06": 0.92, "DD-r²SCAN": 0.95, "HISS": 0.97, "r²SCAN": 0.88}, "phonon_energy_meV": {"HSE06": 27, "DD-r²SCAN": 28, "HISS": 31, "r²SCAN": 24}, "Huang_Rhys_factor": {"HSE06": 27.0, "DD-r²SCAN": 27.0, "HISS": 26.0, "r²SCAN": 28.0}}], "electron_capture": {"reaction": "Ru_i(+1) + e⁻ → Ru_i(0)", "centre": "attractive", "energy_released_eV": {"HSE06": 1.83, "DD-r²SCAN": 2.1, "HISS": 1.86, "r²SCAN": 1.52}, "Marcus's_barrier_eV": {"HSE06": 0.23, "DD-r²SCAN": 0.35, "HISS": 0.21, "r²SCAN": 0.11}, "emitted_light_eV": {"HSE06": 0.91, "DD-r²SCAN": 1.15, "HISS": 0.89, "r²SCAN": 0.64}, "its_width_at_0_K_eV": {"HSE06": 0.47, "DD-r²SCAN": 0.48, "HISS": 0.5, "r²SCAN": 0.44}, "absorbed_light_that_frees_the_carrier_eV": {"HSE06": 2.74, "DD-r²SCAN": 3.03, "HISS": 2.81, "r²SCAN": 2.42}, "doubts_on_the_cross_section": "An attractive centre often captures much faster through its hydrogen-like states.", "direct_multiphonon_cross_section_at_300_K_cm²": {"HSE06": 4.8e-17, "DD-r²SCAN": 2.7e-18, "HISS": 7.9e-17, "r²SCAN": 6.5e-16}, "its_range_among_the_hybrids_in_decades": 1.5, "in_HSE06": {"coupling_eV_per_u½Å": 0.0075, "coupling_taken_at": "Ru_i(0)", "Sommerfeld_factor_at_300_K": 10.0, "coefficient_at_300_K_cm³_per_s": 4.5e-10, "cross_section_cm²": {"150 K": 2.7e-17, "450 K": 9.6e-17}, "its_activation_energy_near_300_K_eV": 0.04}}, "hole_capture": {"reaction": "Ru_i(0) + h⁺ → Ru_i(+1)", "centre": "neutral", "energy_released_eV": {"HSE06": 3.89, "DD-r²SCAN": 4.48, "HISS": 4.71, "r²SCAN": 3.07}, "barrier_rests_on_an_extended_curve_in": "HSE06, DD-r²SCAN, HISS and r²SCAN", "barrier_on_the_curves_eV": {"HSE06": "over 2.5", "DD-r²SCAN": "over 2.5", "HISS": "over 2.5"}, "Marcus's_barrier_eV": {"HSE06": 2.41, "DD-r²SCAN": "over 2.5", "HISS": "over 2.5", "r²SCAN": 1.34}, "emitted_light_eV": {"HSE06": 2.98, "DD-r²SCAN": 3.55, "HISS": 3.77, "r²SCAN": 2.17}, "its_width_at_0_K_eV": {"HSE06": 0.47, "DD-r²SCAN": 0.47, "HISS": 0.49, "r²SCAN": 0.45}, "absorbed_light_that_frees_the_carrier_eV": {"HSE06": 4.81, "DD-r²SCAN": 5.43, "HISS": 5.69, "r²SCAN": 3.94}, "doubts_on_the_cross_section": "In HSE06 the capture releases over three times its relaxation energy, where one vibration gives far too little, and other routes usually take over.", "direct_multiphonon_cross_section_at_300_K_cm²": {"HSE06": "under 1e-24", "DD-r²SCAN": "under 1e-24", "HISS": "under 1e-24", "r²SCAN": "under 1e-24"}, "in_HSE06": {"coupling_eV_per_u½Å": 0.0043, "coupling_taken_at": "Ru_i(+1)", "Sommerfeld_factor_at_300_K": 1.0}}, "agreement_between_methods": {"the_level_lies": {"in the gap's upper half": "HSE06, DD-r²SCAN, HISS and r²SCAN"}, "the_lower_barrier_on_the_curves_is": {"the electron's": "HSE06, DD-r²SCAN, HISS and r²SCAN"}, "the_electron's_capture_is": {"inverted": "HSE06, DD-r²SCAN, HISS and r²SCAN"}, "the_hole's_capture_is": {"inverted": "HSE06, DD-r²SCAN, HISS and r²SCAN"}, "range_of_λ_among_the_hybrids_as_percent_of_its_mean": 4}, "atoms_in_HSE06": {"orbital_that_takes_the_carrier": "By Löwdin's projections at x = 0.5 and one k-point, which can make like atoms differ, it has 78% on Ru1 (mostly d), and 1% on the half of the atoms that is furthest from the defect.", "bonds_and_near_distances_that_change_most_Å_from_+1_to_0": ["Hf5–O5 2.153 → 2.067", "Hf6–O6 2.153 → 2.070", "Hf3–Ru1 2.917 → 2.849", "Hf2–Ru1 2.524 → 2.461", "Hf2–O7 2.095 → 2.145", "O8–Hf4 2.202 → 2.249"], "columns": "atom | place at x = 0, in Å from the defect's middle | move to x = 1, in Å | moments at x = 0 and 1, in μB | Bader charges likewise", "nearest_atoms": ["Ru1 | 0.00 0.00 0.00 | 0.04 0.08 0.04 | 0.82 0.00 | 0.62 0.20", "O1 | -0.55 1.77 0.89 | -0.06 0.07 0.05 | 0.01 0.00 | -1.31 -1.32", "O2 | 0.55 -1.77 -0.89 | 0.00 0.03 0.02 | 0.01 0.00 | -1.31 -1.33", "O3 | 0.05 0.93 -1.85 | 0.01 0.02 -0.01 | 0.00 0.00 | -1.32 -1.33", "O4 | -0.05 -0.93 1.85 | 0.01 0.00 0.01 | 0.00 0.00 | -1.32 -1.33", "Hf1 | 1.87 -0.21 -1.68 | -0.01 0.03 0.04 | 0.01 0.00 | 2.67 2.65", "Hf2 | -1.87 0.21 1.68 | 0.01 -0.04 -0.07 | 0.01 0.00 | 2.67 2.63", "O5 | -2.35 -1.27 0.14 | -0.13 -0.05 0.01 | 0.05 0.00 | -1.40 -1.41", "O6 | 2.35 1.27 -0.14 | 0.13 0.03 -0.02 | 0.05 0.00 | -1.40 -1.40", "Hf3 | -1.26 2.41 -1.06 | 0.00 -0.03 0.02 | 0.00 0.00 | 2.75 2.73", "Hf4 | 1.26 2.84 1.10 | -0.02 -0.05 -0.03 | 0.01 0.00 | 2.77 2.74", "O7 | -0.97 0.87 3.46 | 0.00 -0.02 -0.01 | 0.00 0.00 | -1.36 -1.36", "Hf5 | -3.92 -2.39 1.09 | -0.04 -0.02 0.01 | 0.01 0.00 | 2.77 2.76", "Hf6 | 3.92 2.39 -1.09 | 0.03 0.01 -0.01 | 0.01 0.00 | 2.77 2.76", "O8 | 2.37 3.85 2.71 | 0.00 -0.01 0.00 | 0.00 0.00 | -1.41 -1.41"]}, "curves_in_HSE06": {"columns": "x | Q in u½Å | the cell's energy in eV above its own minimum, of Ru_i(+1) | of Ru_i(0). Brackets mark a point that the curve leaves out, as one charge's electrons are changing their state there or before it, and a dash one that wasn't obtained.", "points": ["-2.01 | -5.53 | 2.603 | (4.910)", "-1.48 | -4.06 | 1.401 | 3.512", "-0.97 | -2.66 | 0.600 | 2.314", "-0.47 | -1.29 | 0.140 | 1.335", "0.00 | 0.00 | 0.000 | 0.637", "0.25 | 0.69 | 0.040 | 0.363", "0.50 | 1.37 | 0.159 | 0.163", "0.75 | 2.06 | 0.356 | 0.041", "1.00 | 2.75 | 0.628 | 0.000", "1.46 | 4.01 | 1.314 | 0.145", "1.94 | 5.32 | (2.278) | 0.607", "2.41 | 6.63 | – | 1.406", "2.91 | 7.99 | – | 2.606"]}, "host_crystal": {"primitive_cell_Å": ["5.1136 0.0000 -0.0068", "0.0000 5.1816 0.0000", "-0.8647 0.0000 5.2237"], "supercell_matrix": [[-1, 2, -1], [1, 2, 1], [2, -1, -1]], "nearest_image_Å": 12.4, "means_over_directions_in_r²SCAN": {"optical_permittivity": 4.55, "static_permittivity": 17.6, "mean_longitudinal_optical_phonon_meV": 83}, "masses_of_one_band_and_valley_in_HSE06": {"electron": {"density_of_states": 1.6, "harmonic_mean": 1.3}, "hole": {"density_of_states": 3.1, "harmonic_mean": 2.7}}}, "run_times": ["HSE06 relaxation and search for lower electronic states in our DFT code, 3 runs (145 atoms): 30 to 39 s each on one H200.", "HSE06 in our DFT code: both charges' relaxations, the points of both curves, and the searches for lower electronic states (145 atoms): 249 s on one H200.", "HSE06 relaxation of the perfect supercell, and band edges in the primitive cell, in our DFT code (144 atoms): 19 s on one H200.", "HSE06 electron–phonon couplings with the band edges in our DFT code (145 atoms): 163 s on one H200.", "DD-r²SCAN in our DFT code: both charges' relaxations, the points of both curves, and the searches for lower electronic states (145 atoms): 313 s on one H200.", "DD-r²SCAN relaxation of the perfect supercell, and band edges in the primitive cell, in our DFT code (144 atoms): 17 s on one H200.", "HISS in our DFT code: both charges' relaxations, the points of both curves, and the searches for lower electronic states (145 atoms): 344 s on one H200.", "HISS relaxation of the perfect supercell, and band edges in the primitive cell, in our DFT code (144 atoms): 49 s on one H200.", "r²SCAN in our DFT code: both charges' relaxations, the points of both curves, and the searches for lower electronic states (145 atoms): 908 s on 32 vCPUs (AMD EPYC).", "r²SCAN relaxation of the perfect supercell, and band edges in the primitive cell, in our DFT code (144 atoms): 20 s on 32 vCPUs (AMD EPYC)."]}